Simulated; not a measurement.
{"formula": "ScV(PO4)2", "space_group": "C2/m", "property": "relaxed structure and formation energy", "method": {"name": "r²SCAN+U (U = 1 eV on V)", "program": "dft", "known_error": "On oxides and halides with a U in our tests, it missed measured formation enthalpies by 0.03 eV per atom and volumes by 1% on average. Its competing phases and elements may have used one too. Put on one zero, their energies agreed within 0.13 meV per atom in nine of ten, but about one magnetic run in fifty ended in another state."}, "notes": ["A learned potential took the relaxation's first steps, and DFT finished it. No distortion of lower symmetry was looked for, except any that an order of spins or orbitals brings, so the crystal may be unstable against one.", "The hull is built from a list of measured and predicted phases of these elements, in the same method. Most of those were relaxed by a learned potential and then loosely by DFT, which in a few left the potential's cell as it was.", "The energies of the metals with a U, and of O₂, F₂ and Cl₂, each have a shift that is fitted to measured formation enthalpies.", "A label such as O1 counts that element's sites, in the structure's order.", "Through its 6 O, Sc shares edges with 2 V, and corners with 6 P. Through its 6 O, V shares edges with 2 Sc, and corners with 6 P. Through its 4 O, P shares corners with 3 Sc and 3 V.", "Our list of phases has no other structure of this formula, so none was compared.", "Its gap is called direct or indirect in the zone of the magnetic cell, which is twice as large as the crystal's primitive cell and folds its bands.", "In our tests on oxides, the gap in r²SCAN with a U missed measured ones by 0.5 eV on average, and was about as often too wide as too narrow.", "r²SCAN+U can choose the wrong magnetic order, or give one to a crystal that really has none."], "caution": "Some of these results are doubtful; see the notes after them.", "values": {"formation_energy_eV_per_atom": -2.888, "energy_above_hull_meV_per_atom": 31, "band_gap_eV": 1.74, "gap_is_direct": true, "least_direct_gap_eV": 1.74, "density_g_per_cm3": 3.51, "volume_Å3_per_atom": 11.25, "magnetic_order": "antiferromagnetic", "kind_of_order_is_decided_in_this_method": true, "net_moment_μB_per_formula_unit": 0.0, "dimensions_of_bonding": 3, "is_polar": false, "nearest_neighbours_Å": {"P–O": 1.51, "V–O": 1.93, "Sc–O": 2.03}, "neighbours": {"Sc": "6 O (2 at 2.03 and 4 at 2.17 Å) [ScO₆ octahedron, angles 77 to 103°]", "V": "6 O (2 at 1.93 and 4 at 2.09 Å) [VO₆ octahedron, angles 81 to 99°]", "P": "4 O (1 at 1.51, 1 at 1.52 and 2 at 1.56 Å)", "O1": "1 P at 1.52 Å and 1 V at 1.93 Å (P–O–V 134°)", "O2": "1 P at 1.51 Å and 1 Sc at 2.03 Å (P–O–Sc 133°)", "O3": "1 P at 1.56 Å, 1 V at 2.09 Å and 1 Sc at 2.17 Å"}, "shortest_distances_of_other_pairs_Å": {"Sc–V": 3.25}, "lowest_mixture_of_other_formulas": [{"formula": "ScPO4", "space_group": "I4_1/amd", "share_of_atoms": 0.5, "formation_energy_eV_per_atom": -3.263, "structure_is_from": "the Materials Project"}, {"formula": "VPO4", "space_group": "Cmcm", "share_of_atoms": 0.5, "formation_energy_eV_per_atom": -2.574, "structure_is_from": "the Materials Project"}], "energy_above_that_mixture_meV_per_atom": 31}, "structure": {"cell": {"a": 7.895, "b": 5.27, "c": 6.491, "beta": 90.73}, "sites": [["Sc", "2a", 0, 0, 0], ["V", "2c", 0, 0, 0.5], ["P", "4i", 0.3519, 0, 0.7425], ["O", "4i", 0.2413, 0, 0.5491], ["O", "4i", 0.2523, 0, 0.9401], ["O", "8j", 0.0338, 0.2577, 0.2588]], "relaxed_in": "r²SCAN+U (U = 1 eV on V)", "before_relaxation": {"source": "a calculated one from the Alexandria database", "space_group": "C2/m", "cell": {"a": 8.021, "b": 5.312, "c": 6.606, "beta": 90.61}, "sites": [["Sc", "2a", 0, 0, 0], ["V", "2c", 0, 0, 0.5], ["P", "4i", 0.3496, 0, 0.7431], ["O", "4i", 0.2411, 0, 0.551], ["O", "4i", 0.2489, 0, 0.9378], ["O", "8j", 0.0365, 0.2578, 0.2573]]}}, "notes_on_the_results": {"notes": ["The formation energy is relative to hcp Sc (ferromagnetic in r²SCAN, unlike the real metal; the moments lower that metal by about 40 meV per Sc atom), V's fitted energy, black P (measured enthalpies usually start from red P or else from white P, which lies higher) and O₂'s fitted energy.", "Occupations of the d shells' natural orbitals, out of 1 for each spin, with U = 1 eV on V: V, majority 0.99 × 2, 0.24, 0.19, 0.15 and minority 0.21, 0.17, 0.10, 0.07, 0.04.", "The electrons with a U may settle in several states, and this is the lowest that a search found in this cell."]}, "run_times": {"relaxation_and_ground_state": ["The learned potential PET-OMat, first guess at the structure, which DFT may not use (12 atoms): 11 s on 4 vCPUs (Intel Xeon).", "r²SCAN+U single point, 9 runs: from 9 s (12 atoms, 48 k-points, light settings) to 26 s (12 atoms, 75 k-points, spin-polarised) on 4 vCPUs (AMD EPYC), summing to 2.5 min.", "r²SCAN+U single point, 7 runs (spin-polarised): from 10 s (24 atoms, 24 k-points, light settings) to 32 s (24 atoms, 144 k-points) on 16 vCPUs, summing to 1.8 min.", "r²SCAN+U search for the lowest filling of the orbitals, 2 runs (spin-polarised, light settings): 14 s (24 atoms, 12 k-points) and 49 s (12 atoms, 18 k-points) on 4 vCPUs (AMD EPYC).", "r²SCAN+U relaxation (12 atoms, 75 k-points, spin-polarised, 6 steps): 12 s on 16 vCPUs (AMD EPYC).", "r²SCAN+U single point with band energies, 2 runs (24 atoms, 144 k-points, spin-polarised): 32 s (bands at 68 k-points) and 49 s (bands at 170 k-points) on 16 vCPUs (AMD EPYC).", "Together these used 69 vCPU-minutes."]}}